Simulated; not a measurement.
{"formula": "C14H11CdClN4S", "space_group": "P-1", "property": "orbital make-up of the electronic states", "method": {"name": "r²SCAN+rVV10, with Löwdin's projections of the states", "program": "our DFT code", "known_error": "In our tests on 61 crystals, our DFT code and VASP agreed within 0.05 eV on a centre and 1 point on a share nine times in ten, but another choice of orbitals often changes a share by 10 to 60% of itself, and typically moves a centre by 0.1 eV, or by 0.3 for an early metal's d and 0.7 for a metal's p."}, "notes": ["Our DFT code projects the states on free atoms' orbitals, made orthogonal by Löwdin's method, and our own script averages over energy, so counts and shares are approximate.", "A shell's centre is the mean energy of the middle 80% of its filled states, over all its element's atoms, and its marks are the means around their 10% and 90% points. Its count includes its share of the bonds, so a formally empty shell has one too.", "What a shell has below the lowest energy that is counted, as in the 2s bands of N, O and F, is left out, so its count can be short.", "In our tests against measurement (in arXiv:1505.05245 and arXiv:2007.11150), r²SCAN put the d states of Zn and Cd 1.6 to 3.2 eV too high.", "Energies are from the valence-band top, and states are counted down to −12 eV, or −17 for Cd 4d. A shell may have gaps between its marks, so its centre is a mean and needn't be a level. Weight in a distant band can pull a mark far out, and the centre too.", "The shares of the highest filled and the lowest empty state are means over any states that are degenerate with them. Those within 0.3 eV can differ, since a flatter band nearby can outweigh that state.", "The rest of the states lies in shells that aren't named, such as most elements' outer s, or in no orbital, as between the atoms. Most metals' empty p shells aren't projected on, so their neighbours' counts and shares take in part of that weight.", "The remaining notes are on the crystal's structure and ground state.", "The gap in r²SCAN+rVV10 is typically 20 to 30% too narrow, by our tests."], "values": {"filled_shells": {"Cd 4d": {"electrons_per_atom": 10.0, "centre_eV": -7.34, "lower_mark_eV": -7.9, "upper_mark_eV": -5.9}, "C 2p": {"electrons_per_atom": 2.6, "centre_eV": -5.43, "lower_mark_eV": -9.2, "upper_mark_eV": -1.9}, "N 2p": {"electrons_per_atom": 3.4, "centre_eV": -4.82, "lower_mark_eV": -9.0, "upper_mark_eV": -1.5}, "H 1s": {"electrons_per_atom": 0.7, "centre_eV": -6.19, "lower_mark_eV": -9.7, "upper_mark_eV": -4.0}, "S 3p": {"electrons_per_atom": 4.4, "centre_eV": -2.57, "lower_mark_eV": -6.6, "upper_mark_eV": -0.9}, "Cl 3p": {"electrons_per_atom": 5.7, "centre_eV": -2.15, "lower_mark_eV": -3.9, "upper_mark_eV": -1.4}}, "shares_within_0.3_eV_of_the_valence_band_top_percent": {"C 2p": 90, "N 2p": 6, "H 1s": 3, "the rest": 1}, "shares_within_0.3_eV_of_the_conduction_band_bottom_percent": {"C 2p": 66, "N 2p": 29, "H 1s": 1, "the rest": 4}, "shares_of_the_highest_filled_state_percent": {"C 2p": 91, "N 2p": 5, "H 1s": 3, "the rest": 1}, "shares_of_the_lowest_empty_state_percent": {"C 2p": 66, "N 2p": 29, "the rest": 4}}, "structure": {"cell": {"a": 8.266, "b": 9.539, "c": 10.586, "alpha": 69.95, "beta": 66.72, "gamma": 87.59}, "sites": [["Cd", "2i", 0.2241, 0.117, 0.3883], ["C", "2i", 0.117, 0.0307, 0.1036], ["C", "2i", 0.1258, 0.3368, 0.8321], ["C", "2i", 0.1366, 0.4791, 0.7362], ["C", "2i", 0.1669, 0.1907, 0.0705], ["C", "2i", 0.1678, 0.3161, 0.9531], ["C", "2i", 0.1922, 0.6029, 0.7597], ["C", "2i", 0.2329, 0.5834, 0.8766], ["C", "2i", 0.2485, 0.3876, 0.1022], ["C", "2i", 0.3033, 0.4683, 0.175], ["C", "2i", 0.3477, 0.6237, 0.1239], ["C", "2i", 0.3537, 0.4402, 0.3828], ["C", "2i", 0.3746, 0.0306, 0.6585], ["C", "2i", 0.3943, 0.6855, 0.2071], ["C", "2i", 0.3967, 0.593, 0.34], ["N", "2i", 0.215, 0.2374, 0.1579], ["N", "2i", 0.2206, 0.4411, 0.975], ["N", "2i", 0.3088, 0.3794, 0.3037], ["N", "2i", 0.3179, 0.0889, 0.57], ["H", "2i", 0.0221, 1.0027, 0.8198], ["H", "2i", 0.0847, 0.239, 0.8177], ["H", "2i", 0.1023, 0.4986, 0.6433], ["H", "2i", 0.1386, 0.0098, 0.0036], ["H", "2i", 0.1947, 0.9592, 0.1574], ["H", "2i", 0.202, 0.716, 0.6842], ["H", "2i", 0.276, 0.6772, 0.8942], ["H", "2i", 0.3475, 0.6976, 0.0208], ["H", "2i", 0.3538, 0.3611, 0.4848], ["H", "2i", 0.4283, 0.8055, 0.1692], ["H", "2i", 0.429, 0.6386, 0.4088], ["S", "2i", 0.4506, 0.9517, 0.784], ["Cl", "2i", 0.1019, 0.8412, 0.464]], "relaxed_in": "r²SCAN+rVV10", "starting_structure": "a measured one from the Crystallography Open Database"}, "ground_state": {"method": "r²SCAN+rVV10", "program": "our DFT code", "energy_above_hull_meV_per_atom": 223, "magnetic_order": "none"}, "run_times": {"this_property": ["Our DFT code, r²SCAN+rVV10 single point with density of states (64 atoms, 36 k-points, 336-point k-mesh for the density of states): 3.4 min on 16 vCPUs (AMD EPYC)."]}}